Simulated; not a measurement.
{"formula": "ScZrN", "space_group": "P-6m2", "property": "electric field gradients and quadrupole couplings", "method": {"name": "r²SCAN", "program": "dft", "known_error": "In our tests on 74 crystals, 83 quadrupole couplings of various elements lay typically 10% from the measured ones, and within 25% four times in five, though small ones can be far off."}, "notes": ["The gradients are for atoms at rest. Vzz is the tensor's principal value of largest size. A coupling is the size of eQVzz/h, for the isotope's tabulated quadrupole moment Q (Stone, IAEA, INDC(NDS)-0833, 2021). A site's number counts its element's sites in the structure's order."], "caution": "Some of these results are doubtful; see the notes after them.", "values": {"sites": {"Sc": {"Vzz_1e21_V_per_m2": -0.75, "asymmetry": 0.0, "Vzz_axis": "along c", "isotope": "45Sc", "quadrupole_coupling_size_MHz": 4.01, "highest_NQR_line_MHz": 0.859}, "Zr1": {"Vzz_1e21_V_per_m2": 0.72, "asymmetry": 0.0, "isotope": "91Zr", "quadrupole_coupling_size_MHz": 3.06, "highest_NQR_line_MHz": 0.919}, "Zr2": {"Vzz_1e21_V_per_m2": -4.25, "asymmetry": 0.0, "isotope": "91Zr", "quadrupole_coupling_size_MHz": 18.1, "highest_NQR_line_MHz": 5.42}, "N": {"Vzz_1e21_V_per_m2": -0.14, "asymmetry": 0.0, "isotope": "14N", "quadrupole_coupling_size_MHz": 0.071, "highest_NQR_line_MHz": 0.053}}}, "structure": {"cell": {"a": 3.188, "c": 10.854}, "sites": [["Sc", "2g", 0, 0, 0.2371], ["Zr", "1c", "1/3", "2/3", 0], ["Zr", "1d", "1/3", "2/3", 0.5], ["N", "2i", "2/3", "1/3", 0.1308]], "relaxed_in": "r²SCAN", "starting_structure": "a calculated one from the Alexandria database"}, "ground_state": {"method": "r²SCAN", "program": "dft", "energy_above_hull_meV_per_atom": 86, "magnetic_order": "none"}, "notes_on_the_results": {"notes": ["At Zr1, Zr2 and N, a coarser mesh of k-points may change the gradient by up to a quarter, or by 0.04 × 10²¹ V/m² where it is small."]}, "run_times": {"this_property": ["r²SCAN single point with electric field gradients (6 atoms, 5,408 k-points): 22 s on 16 vCPUs (Intel Xeon).", "r²SCAN single point with electric field gradients (6 atoms, 2,400 k-points): 22 s on 4 vCPUs (AMD EPYC).", "Together these used 7.3 vCPU-minutes."]}}